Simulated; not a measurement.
{"formula": "CoIr3", "space_group": "Pm-3m", "property": "magnetocrystalline anisotropy and orbital moments", "method": {"name": "r²SCAN with spin–orbit coupling, in the projected form, by second variation, summed by tetrahedra", "program": "dft", "known_error": "On 20 ferromagnetic metals in our tests, given their measured structures and orders, it had the measured easy direction for 16 and the anisotropy constant within a factor of two for 10, but another order can reverse its sign. r²SCAN has no unique form for spins that can tilt. On 60 random magnets with small cells, in the DFT code but with smearing, older PAW data and coarser k-meshes, the spin–orbit part in its multicollinear form, which we trust less, differed from the projected form's by a median of 21%, and had the other sign for 6. In the projected form, second variation came within 10% of self-consistent runs for 56 of the 58 of those that had both."}, "notes": ["With so heavy an element, second variation can be a third off a self-consistent result.", "The anisotropy is for 0 K, and includes the dipolar energy. We haven't tested the orbital moments against measurements.", "The remaining notes are on the crystal's structure and ground state.", "r²SCAN puts the magnetic metals Cr, Fe and Co too low in energy beside many of their compounds, so one that has been made can seem unstable, most of all where that element is among its competing phases.", "r²SCAN can give a metal moments that are too large, or that the real one lacks, and can choose the wrong order."], "caution": "The crystal's structure or ground state is in some doubt; see the notes after the results.", "structure": {"cell": {"a": 3.783}, "sites": [["Co", "1a", 0, 0, 0], ["Ir", "3c", 0, 0.5, 0.5]], "relaxed_in": "r²SCAN", "starting_structure": "a calculated one from the Alexandria database"}, "values": {"anisotropy_constant_MJ_per_m3": 7.65, "anisotropy_energy_meV_per_magnetic_atom": 2.6, "easy_axis": "a", "direction_is_clear_of_the_k_point_error": true, "orbital_moments_μB": {"spins along a": {"Co": 0.055}, "spins along b": {"Co": 0.053}}}, "ground_state": {"method": "r²SCAN", "program": "dft", "energy_above_hull_meV_per_atom": 42, "magnetic_order": "antiferromagnetic"}, "notes_on_the_results": {"notes": ["In the calculated order, spins are opposed in 2/3 of the Co–Co pairs at 3.78 Å and in 2/3 at 5.35 Å. The real crystal's pattern can be another.", "Spin–orbit coupling is added to the collinear state by second variation. In r²SCAN the spin moments within atomic spheres are Co ±2.05 μB.", "The easy axis is a. Spins at right angles to it, along b, cost 2.58 meV per magnetic atom more, so K = 7.65 MJ/m³, to within about 0.61 from the k-points and how they are summed. The order has less symmetry than the crystal, and this is for the domain whose spins are reversed by the shortest step along b and kept by that along a.", "In meV per magnetic atom, the energy along b less that along a is made of +2.16 from spin–orbit coupling in second variation with smearing, +0.41 from removing the smearing and +0.01 from the dipolar fields between the atoms (without a sample's shape). Half the change in each element's spin–orbit energy is Co −0.17, Ir +2.02. That splits what two elements cause together equally between them, and would add up to the first part if second order were exact.", "Orbital moments are means over a site's atoms, projected on orthogonalised (Löwdin) atomic orbitals, in second variation, and positive where parallel to the atom's spin.", "The dipolar part is summed over the spin density of the run without spin–orbit coupling. It leaves out each atom's field on itself, taking an atom to be all the points that lie nearest to it.", "In its projected form, r²SCAN sees the spin density only along the direction that is being tested, so a tilt of the spins away from that direction has no exchange field.", "The finest k-mesh has 11,664 points. The directions' energies are summed on it by tetrahedra, which have no smearing but converge more slowly with the k-mesh. The density, the spin and orbital moments and the elements' shares have a Gaussian smearing of 0.1 eV. The PAW data and the cutoff, of 627 eV, are the defaults of the DFT code.", "The remaining notes are on the crystal's structure and ground state.", "Another structure of this formula, one built by analogy with a form of NiIr₃, in space group I4/mmm, lies 39 meV per atom below the crystal.", "In its magnetic order, a distortion strains the crystal by up to 0.3%, which is averaged out in the structure that is given."]}, "run_times": {"this_property": ["r²SCAN single point (8 atoms, 432 k-points, spin-polarised): 37 s on 4 vCPUs (Intel Xeon).", "NumPy and SciPy, dipolar sum over the spin density: 6 s on 4 vCPUs (Intel Xeon).", "r²SCAN single point with force-theorem magnetic anisotropy, continued from the converged state, 2 runs (8 atoms, 432 k-points, spin-polarised): 6.9 min (3,456-point k-mesh for the non-self-consistent bands) and 16 min (11,664-point k-mesh for the non-self-consistent bands) on 4 vCPUs (Intel Xeon).", "Together these used 94 vCPU-minutes."]}}